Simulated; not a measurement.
{"formula": "Y5HfIr6", "space_group": "Cmmm", "property": "relaxed structure and formation energy", "method": {"name": "r²SCAN", "program": "our DFT code", "known_error": "On alloys and other crystals with few anions or none in our tests, it missed measured formation enthalpies by 0.05 eV per atom and volumes by 1.5% on average. Its competing phases and elements may have used any of our builds. Put on one zero, their energies agreed within 0.13 meV per atom in nine of ten, but about one magnetic run in fifty ended in another state."}, "notes": ["A learned potential took the relaxation's first steps, and DFT finished it. No distortion of lower symmetry was looked for, except any that an order of spins or orbitals brings, so the crystal may be unstable against one.", "The values with spin–orbit coupling rest on a further run, with no atom moved. All the others leave it out. In our tests on six compounds, our DFT code and VASP differed by 0.01 eV per atom on average in the coupling's effect on the formation energy.", "The hull is built from a list of measured and predicted phases of these elements, in the same method. Most of those were relaxed by a learned potential and then loosely by DFT, which in a few left the potential's cell as it was.", "In our tests the cohesive energies of 22 transition metals missed by 0.4 eV per atom on average, and a compound carries its elements' errors in proportion.", "The states at the Fermi level are averaged over about 0.1 eV.", "A label such as Y1 counts that element's sites, in the structure's order.", "The formation energy is relative to hcp Y (ferromagnetic in r²SCAN, unlike the real metal; the moments lower that metal by about 40 meV per Y atom), hcp Hf and fcc Ir.", "Our list of phases has no other structure of this formula, so none was compared."], "structure": {"cell": {"a": 4.708, "b": 14.162, "c": 7.014}, "sites": [["Y", "2a", 0, 0, 0], ["Y", "4i", 0, 0.3339, 0], ["Y", "4j", 0, 0.3322, 0.5], ["Hf", "2d", 0, 0, 0.5], ["Ir", "4l", 0, 0.5, 0.2687], ["Ir", "8n", 0, 0.1601, 0.2574]], "relaxed_in": "r²SCAN", "before_relaxation": {"source": "a calculated one from the Alexandria database", "space_group": "Cmmm", "cell": {"a": 4.725, "b": 14.219, "c": 7.071}, "sites": [["Y", "2a", 0, 0, 0], ["Y", "4i", 0, 0.3337, 0], ["Y", "4j", 0, 0.3321, 0.5], ["Hf", "2d", 0, 0, 0.5], ["Ir", "4l", 0, 0.5, 0.2685], ["Ir", "8n", 0, 0.1599, 0.2574]]}}, "values": {"formation_energy_eV_per_atom": -0.88, "energy_above_hull_meV_per_atom": 14, "cohesive_energy_eV_per_atom": 6.69, "band_gap_eV": 0.0, "states_at_fermi_level_per_eV_per_atom": 0.34, "unenhanced_sommerfeld_coefficient_mJ_per_K2_per_mol_of_atoms": 0.81, "density_g_per_cm3": 12.61, "volume_Å3_per_atom": 19.49, "magnetic_order": "none", "list_of_orders": [{"order": "spins opposed in all of the Ir1–Ir1 pairs at 3.24 Å (0.2 μB on Ir)", "energy_meV_per_magnetic_atom": -2.8}, {"order": "parallel spins (0.1 μB on Ir)", "energy_meV_per_magnetic_atom": -2.5}, {"order": "no moments", "energy_meV_per_magnetic_atom": 0}], "formation_energy_with_spin_orbit_eV_per_atom": -0.86, "band_gap_with_spin_orbit_eV": 0.0, "states_at_fermi_level_with_spin_orbit_per_eV_per_atom": 0.36, "dimensions_of_bonding": 3, "is_polar": false, "nearest_neighbours_Å": {"Hf–Ir": 2.83, "Y–Ir": 2.88}, "neighbours": {"Y1": "8 Ir (4 at 2.90 and 4 at 3.02 Å), 4 Y at 3.33 Å and 2 Hf at 3.51 Å", "Y2": "8 Ir (4 at 2.97, 2 at 3.01 and 2 at 3.05 Å) and 6 Y (2 at 3.33, 2 at 3.34 and 2 at 3.51 Å)", "Y3": "8 Ir (2 at 2.88, 4 at 2.91 and 2 at 2.97 Å), 4 Y (2 at 3.31 and 2 at 3.51 Å) and 2 Hf at 3.35 Å", "Hf": "8 Ir (4 at 2.83 and 4 at 2.86 Å) and 6 Y (4 at 3.35 and 2 at 3.51 Å)", "Ir1": "2 Hf at 2.86 Å, 6 Y (2 at 2.88, 2 at 3.01 and 2 at 3.02 Å) and 5 Ir (1 at 3.24 and 4 at 3.27 Å)", "Ir2": "1 Hf at 2.83 Å, 7 Y at 2.90 to 3.05 Å and 5 Ir (2 at 3.27, 1 at 3.40 and 2 at 3.47 Å)"}, "lowest_mixture_of_other_formulas": [{"formula": "Y4Ir3", "space_group": "R-3m", "share_of_atoms": 0.408, "formation_energy_eV_per_atom": -0.859, "structure_is_from": "Alexandria"}, {"formula": "YIr2", "space_group": "Fd-3m", "share_of_atoms": 0.3, "formation_energy_eV_per_atom": -0.872, "structure_is_from": "the Materials Project"}, {"formula": "Y2Hf2Ir3", "space_group": "R-3m", "share_of_atoms": 0.292, "formation_energy_eV_per_atom": -0.965, "structure_is_by_analogy": true}], "energy_above_that_mixture_meV_per_atom": 14}, "notes_on_the_results": {"notes": ["The relaxed crystal is itself among the listed phases, one from Alexandria.", "This is the lowest state found from 36 collinear starts. The list's distances and energies, per Ir, are from rougher runs with fewer k-points, on the structure relaxed from parallel spins. With the two compared states relaxed and with the full k-points, the lowest of them loses its moments."]}, "run_times": {"relaxation_and_ground_state": ["The learned potential PET-MAD, first guess at the structure, which DFT may not use (12 atoms): 11 s on 4 vCPUs (AMD EPYC).", "Our DFT code, r²SCAN single point, 26 runs: from 8 s (12 atoms, 192 k-points, light settings) to 2.7 min (12 atoms, 144 k-points, spin-polarised, light settings) on 4 vCPUs, summing to 25 min.", "Our DFT code, r²SCAN single point, 13 runs (spin-polarised, light settings): from 19 s (12 atoms, 144 k-points) to 2.0 min (24 atoms, 96 k-points) on 16 vCPUs, summing to 8.8 min.", "Our DFT code, r²SCAN single point, 2 runs (24 atoms, 96 k-points, spin-polarised, light settings): 3 to 4 s each on one H100 GPU.", "Our DFT code, r²SCAN relaxation (12 atoms, 160 k-points, spin-polarised, 9 steps): 39 s on 16 vCPUs (AMD EPYC).", "Our DFT code, r²SCAN relaxation, 5 runs (12 atoms, 160 k-points, spin-polarised): from 25 s (2 steps) to 2.2 min (9 steps) on 4 vCPUs (Intel Xeon), summing to 6.9 min.", "Our DFT code, r²SCAN single point with band energies (12 atoms, 192 k-points, bands at 190 k-points): 31 s on 4 vCPUs (Intel Xeon 6975P-C).", "Our DFT code, r²SCAN single point with density of states (12 atoms, 72 k-points, 576-point k-mesh for the density of states): 50 s on 4 vCPUs (Intel Xeon Platinum 8175M).", "Our DFT code, r²SCAN+SOC single point with density of states (12 atoms, 72 k-points, 576-point k-mesh for the density of states): 37 s on 16 vCPUs (Intel Xeon).", "Together these used 4.9 vCPU-hours and 8 s of an H100."]}}